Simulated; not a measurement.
{"material": "amorphous SiO₂/largely crystalline HfO₂ with an oxide layer of 75% Po and 25% Dy", "family": "dipole layers between amorphous silica and largely crystalline hafnia", "design": {"dopant": "Dy", "codopant": "Po", "share": 75}, "added_cations_1e14_per_cm2": {"Dy": 1.81, "Po": 5.44}, "method": "Learned potentials made this structure. NEP89 quenched the two films, and PET-MAD relaxed them, and then, with every mass set to 25 u, melted the middle of the stack at 5000 K, held it at 3200 K for 4.5 ps, cooled it to 1400 K in 9 ps and then to 100 K, and relaxed it. r²SCAN in our DFT code at 500 eV (PAW, Γ point, dipole correction) then relaxed it for up to 12 steps, towards 0.12 eV/Å. Atoms tagged 0 stayed where the potentials put them, and those tagged 2 moved as one body. The undoped stacks' and crystalline oxides' values were calculated beforehand in our DFT code, with the same PAW files. A threshold shift is the vacuum step of a blank, which is the same stack with a layer of HfO₂, less this stack's. The learned potential is poor for open 4f shells, so it melted Y in place of Dy, and only the DFT relaxation tells the two apart. There Dy is trivalent, with its 4f electrons held in the core, so their levels are left out of the gap.", "check_against_measurements": "This method missed its check: for six elements, differences between mean shifts were 0.32 V off, where 0.25 was allowed and predicting no change gives 0.44. That supports a large change's direction, and not its size. The other quantities are unchecked. Measured with Dy alone, in other stacks: about −0.25 V from a 1 nm cap, of which an unknown share reached the interface (Van Elshocht et al., Journal of Vacuum Science and Technology B 27, 209, 2009). No measured shift was compared for Po.", "limits": "There is no silicon channel, gate metal or fixed charge, and the layer was put at the interface by hand. The potentials have no explicit long-range electrostatics. PET-MAD's energies favour large dipoles more than r²SCAN's do, so it probably exaggerates differences between layers. The slab's free faces can set its gap. The melt's height is fixed by an assumed volume for each oxide, which the added thickness mostly repeats.", "note": "This is one small glass. Its step scatters from glass to glass by 0.6 to 1.2 V, depending on the layer, so only the mean of many is a prediction. A state's shares are as our DFT code divides it among the atoms, and another division would give other shares.", "caution": "Some of these results are doubtful; see the notes after them.", "zero_of_the_shifts": "The blank only adds HfO₂ to HfO₂, which should shift nothing, yet its vacuum step lies 0.26 ± 0.05 V from that of the stack with no layer, for an unknown cause. So the zero of these shifts is unsure by about that much, and those from the blank were mostly more negative than the measured ones.", "threshold_shift_of_all_cells_V": {"mean": -0.756, "standard_error": 0.068, "cells": 127, "mean_from_the_stack_with_no_layer": -0.495}, "r2SCAN": {"vacuum_step_hafnia_less_silica_eV": -1.633, "slab_gap_eV": 2.666, "highest_filled_state_shares": {"O": 0.96, "Si": 0.04, "Hf": 0.0, "Po": 0.0, "Dy": 0.0}, "lowest_empty_state_shares": {"O": 0.45, "Si": 0.0, "Hf": 0.07, "Po": 0.48, "Dy": 0.0}, "threshold_shift_V": 0.049, "largest_force_left_eV_per_angstrom": 0.049, "dopants": {"Dy": {"effective_coordination_number": 4.64, "oxygen_bond_angstrom": 2.233, "share_of_its_oxygens_on_Si": 0.91, "share_of_its_oxygens_on_Hf": 0.0}, "Po": {"effective_coordination_number": 3.83, "oxygen_bond_angstrom": 2.113, "share_of_its_oxygens_on_Si": 0.42, "share_of_its_oxygens_on_Hf": 0.42}}, "Si_O_Si_bridges": 41, "oxygens_on_one_Si": 16, "O_O_bonds": 0}, "structure_from_the_learned_potentials": {"cell_angstrom": [10.5, 10.5, 30.0], "elements": "O O Si O O O O Si O O O Si O O O Si O Si Si O O O O O O O Si O Si Si O O O Si O O Si O Si O Si O O O O Si O O Si O Si O O O O Si O O Si O O Si Si O O Si Si O Si Si O O O Hf O Hf O Hf Hf Hf Hf Hf O O O O O Hf O O O O O O O Hf O Hf O Hf O Hf O O Hf O Hf O Hf O O O Hf O O O O Hf O O O O O Hf O Hf Hf O O O Hf O Hf O O O O Hf O Hf O O O O O O O O O Po Po O O O O O O O O Dy O Po Dy Po O Po Po", "tags": "01110110011110011111010011011001010100000110011000001100011110110000110111122212122222121112121122212221112212111122212212121121121111112222212111111111111111111111111", "positions_angstrom": [[8.967, 6.445, 8.491], [9.226, 6.669, 12.787], [4.154, 9.442, 13.976], [4.962, 6.73, 10.05], [9.405, 0.626, 8.377], [7.77, 7.503, 10.58], [9.438, 5.159, 10.697], [9.169, 3.607, 6.622], [5.308, 5.463, 5.664], [0.034, 8.937, 13.424], [7.337, 10.472, 13.169], [2.842, 5.681, 17.1], [2.961, 8.302, 13.805], [7.286, 8.563, 8.255], [1.901, 3.538, 7.904], [10.305, 3.437, 13.197], [8.199, 0.426, 10.751], [2.001, 4.316, 9.281], [9.51, 0.01, 9.857], [3.079, 9.684, 10.231], [4.008, 9.13, 7.744], [7.999, 4.996, 14.985], [6.119, 5.39, 8.096], [0.86, 5.498, 9.165], [6.888, 10.003, 15.862], [5.638, 1.449, 11.605], [3.455, 10.267, 8.74], [0.612, 2.176, 12.579], [1.374, 1.87, 11.145], [6.698, 5.622, 6.544], [3.082, 10.198, 5.582], [0.431, 0.556, 10.605], [2.336, 0.606, 7.916], [6.82, 0.278, 11.632], [7.866, 4.524, 6.197], [4.301, 10.321, 15.305], [9.377, 0.523, 6.75], [7.292, 7.122, 6.189], [1.704, 3.716, 6.302], [3.676, 7.601, 5.448], [1.979, 0.696, 6.321], [0.133, 9.539, 17.254], [5.754, 9.645, 11.099], [3.804, 6.419, 7.628], [4.608, 0.813, 9.262], [7.47, 4.242, 13.65], [6.166, 3.273, 13.993], [8.884, 2.026, 6.298], [8.414, 7.812, 9.166], [9.402, 3.874, 8.208], [4.685, 5.792, 8.819], [0.396, 0.261, 6.173], [1.334, 3.266, 10.339], [3.774, 10.221, 12.593], [2.661, 4.949, 5.739], [9.754, 5.168, 9.112], [0.123, 4.007, 5.94], [10.499, 3.542, 14.816], [9.585, 7.77, 13.929], [10.292, 6.871, 15.151], [9.269, 6.781, 18.283], [7.172, 8.71, 6.621], [10.321, 5.994, 11.798], [6.682, 5.178, 12.537], [8.358, 9.813, 6.252], [4.127, 9.036, 6.127], [3.829, 6.07, 6.046], [2.122, 2.226, 5.745], [7.007, 9.42, 14.376], [4.313, 0.416, 10.998], [5.762, 9.239, 5.955], [9.639, 8.906, 9.565], [7.029, 1.952, 16.971], [7.257, 2.803, 18.733], [0.214, 4.311, 20.926], [3.808, 9.343, 23.017], [0.306, 5.462, 24.497], [2.055, 1.507, 24.12], [3.768, 2.965, 19.034], [7.303, 4.099, 23.027], [5.594, 5.563, 20.358], [2.056, 6.759, 24.125], [9.046, 5.509, 22.545], [7.308, 7.907, 24.552], [9.044, 0.258, 22.534], [0.306, 7.905, 24.547], [2.135, 9.28, 19.052], [0.306, 4.096, 23.022], [7.2, 9.689, 20.951], [2.936, 1.523, 11.255], [3.643, 4.317, 17.361], [5.559, 8.229, 22.736], [0.254, 9.511, 20.771], [2.055, 5.508, 22.541], [0.398, 6.779, 20.248], [0.245, 8.423, 18.995], [7.303, 2.654, 24.549], [7.305, 9.345, 23.017], [9.052, 2.983, 22.733], [9.084, 5.528, 20.318], [9.055, 8.229, 22.733], [0.305, 9.344, 23.018], [7.3, 0.212, 24.491], [2.024, 1.717, 18.963], [5.472, 0.617, 16.888], [0.247, 1.503, 20.768], [9.051, 1.508, 24.119], [5.554, 2.982, 22.735], [2.088, 0.387, 20.426], [5.557, 5.511, 22.543], [3.815, 1.54, 20.675], [5.63, 8.65, 13.824], [0.311, 2.873, 19.315], [5.356, 9.656, 18.518], [3.807, 0.209, 24.49], [2.057, 2.979, 22.73], [0.306, 2.652, 24.542], [8.959, 0.311, 20.438], [5.553, 0.259, 22.531], [3.806, 7.904, 24.547], [7.35, 4.504, 20.944], [2.056, 8.229, 22.733], [5.419, 6.906, 18.709], [5.557, 6.758, 24.13], [5.731, 4.118, 18.963], [3.893, 8.22, 19.206], [5.554, 1.505, 24.12], [2.531, 6.704, 18.362], [0.442, 2.65, 17.165], [0.298, 0.212, 24.49], [5.558, 0.388, 20.415], [9.312, 1.379, 18.613], [2.09, 5.642, 20.418], [3.751, 1.787, 17.027], [3.781, 6.837, 20.654], [7.447, 6.874, 20.163], [7.302, 5.462, 24.507], [9.054, 6.759, 24.129], [3.802, 2.651, 24.549], [3.806, 4.096, 23.024], [2.053, 0.256, 22.537], [1.267, 0.857, 15.473], [3.806, 5.461, 24.499], [3.865, 4.31, 20.784], [5.414, 1.64, 18.797], [7.366, 1.634, 20.375], [9.011, 4.041, 18.896], [3.578, 4.678, 9.499], [1.892, 4.176, 19.115], [4.807, 3.961, 12.576], [2.647, 6.147, 14.09], [8.138, 8.273, 14.459], [3.945, 9.511, 20.842], [8.699, 3.399, 12.967], [3.315, 4.003, 14.043], [8.844, 9.231, 19.105], [1.02, 7.032, 11.521], [0.533, 4.782, 12.658], [3.585, 6.535, 15.893], [1.665, 9.026, 11.986], [4.263, 6.055, 12.814], [9.804, 5.118, 16.108], [6.038, 7.377, 11.684], [2.236, 2.624, 15.903], [1.476, 5.18, 16.315], [9.945, 0.775, 16.544], [7.414, 7.857, 18.373]]}, "structure_after_r2SCAN": {"cell_angstrom": [10.5, 10.5, 30.0], "elements": "O O Si O O O O Si O O O Si O O O Si O Si Si O O O O O O O Si O Si Si O O O Si O O Si O Si O Si O O O O Si O O Si O Si O O O O Si O O Si O O Si Si O O Si Si O Si Si O O O Hf O Hf O Hf Hf Hf Hf Hf O O O O O Hf O O O O O O O Hf O Hf O Hf O Hf O O Hf O Hf O Hf O O O Hf O O O O Hf O O O O O Hf O Hf Hf O O O Hf O Hf O O O O Hf O Hf O O O O O O O O O Po Po O O O O O O O O Dy O Po Dy Po O Po Po", "tags": "01110110011110011111010011011001010100000110011000001100011110110000110111122212122222121112121122212221112212111122212212121121121111112222212111111111111111111111111", "positions_angstrom": [[8.967, 6.445, 8.491], [9.239, 6.61, 12.732], [4.142, 9.291, 13.885], [4.958, 6.732, 10.047], [9.405, 0.626, 8.377], [7.806, 7.502, 10.591], [9.457, 5.105, 10.691], [9.169, 3.607, 6.622], [5.308, 5.463, 5.664], [0.043, 8.858, 13.419], [7.312, 10.388, 13.156], [2.787, 5.394, 16.912], [2.966, 8.15, 13.697], [7.286, 8.563, 8.255], [1.901, 3.538, 7.904], [10.253, 3.299, 13.141], [8.217, 0.383, 10.755], [2.001, 4.315, 9.276], [9.523, -0.011, 9.84], [3.082, 9.663, 10.217], [4.008, 9.13, 7.744], [8.007, 4.935, 14.807], [6.119, 5.39, 8.096], [0.86, 5.498, 9.165], [6.87, 9.798, 15.822], [5.641, 1.39, 11.606], [3.455, 10.267, 8.74], [0.611, 2.079, 12.526], [1.401, 1.824, 11.103], [6.698, 5.622, 6.544], [3.082, 10.198, 5.582], [0.459, 0.521, 10.551], [2.336, 0.606, 7.916], [6.823, 0.218, 11.61], [7.866, 4.524, 6.197], [4.269, 10.155, 15.214], [9.377, 0.523, 6.75], [7.292, 7.122, 6.189], [1.704, 3.716, 6.302], [3.676, 7.601, 5.448], [1.979, 0.696, 6.321], [0.097, 9.177, 17.026], [5.759, 9.598, 11.062], [3.804, 6.419, 7.628], [4.608, 0.813, 9.262], [7.453, 4.181, 13.482], [6.133, 3.252, 13.873], [8.884, 2.026, 6.298], [8.414, 7.812, 9.166], [9.402, 3.874, 8.208], [4.685, 5.792, 8.819], [0.396, 0.261, 6.173], [1.368, 3.251, 10.344], [3.774, 10.138, 12.553], [2.661, 4.949, 5.739], [9.754, 5.168, 9.112], [0.123, 4.007, 5.94], [10.383, 3.296, 14.753], [9.6, 7.672, 13.903], [10.276, 6.736, 15.1], [9.148, 6.451, 17.986], [7.172, 8.71, 6.621], [10.35, 5.903, 11.801], [6.712, 5.083, 12.325], [8.358, 9.813, 6.252], [4.127, 9.036, 6.127], [3.829, 6.07, 6.046], [2.122, 2.226, 5.745], [6.995, 9.286, 14.316], [4.323, 0.352, 10.978], [5.762, 9.239, 5.955], [9.656, 8.888, 9.557], [6.95, 1.756, 16.848], [7.184, 2.525, 18.637], [0.145, 3.908, 20.737], [3.741, 8.906, 22.821], [0.24, 5.024, 24.301], [1.988, 1.069, 23.924], [3.687, 2.615, 18.867], [7.237, 3.662, 22.831], [5.518, 5.205, 20.178], [1.99, 6.321, 23.929], [8.979, 5.072, 22.35], [7.241, 7.47, 24.356], [8.977, -0.179, 22.338], [0.239, 7.467, 24.352], [2.077, 8.931, 18.845], [0.239, 3.658, 22.826], [7.123, 9.245, 20.708], [2.961, 1.488, 11.264], [3.55, 4.019, 17.195], [5.492, 7.791, 22.54], [0.219, 9.095, 20.574], [1.988, 5.071, 22.346], [0.297, 6.377, 20.005], [0.22, 8.044, 18.77], [7.236, 2.217, 24.354], [7.238, 8.908, 22.821], [8.986, 2.545, 22.538], [9.026, 5.118, 20.157], [8.988, 7.791, 22.537], [0.238, 8.907, 22.823], [7.233, -0.225, 24.296], [1.967, 1.336, 18.802], [5.422, 0.391, 16.792], [0.18, 1.11, 20.598], [8.985, 1.071, 23.924], [5.487, 2.545, 22.54], [2.027, -0.003, 20.252], [5.49, 5.074, 22.348], [3.744, 1.156, 20.51], [5.626, 8.514, 13.75], [0.266, 2.479, 19.131], [5.248, 9.353, 18.356], [3.74, -0.228, 24.294], [1.99, 2.542, 22.535], [0.239, 2.215, 24.347], [8.919, -0.075, 20.247], [5.486, -0.178, 22.336], [3.739, 7.466, 24.352], [7.282, 4.054, 20.71], [1.989, 7.792, 22.537], [5.37, 6.584, 18.573], [5.49, 6.321, 23.934], [5.639, 3.817, 18.761], [3.823, 7.865, 19.032], [5.487, 1.068, 23.924], [2.436, 6.382, 18.189], [0.474, 2.325, 17.002], [0.231, -0.226, 24.294], [5.496, 0.011, 20.24], [9.322, 0.998, 18.404], [2.016, 5.267, 20.246], [3.686, 1.539, 16.904], [3.689, 6.462, 20.476], [7.418, 6.479, 20.01], [7.236, 5.025, 24.312], [8.988, 6.322, 23.933], [3.736, 2.214, 24.354], [3.739, 3.658, 22.828], [1.986, -0.181, 22.341], [1.291, 0.539, 15.334], [3.739, 5.024, 24.303], [3.798, 3.934, 20.601], [5.373, 1.342, 18.693], [7.34, 1.224, 20.191], [8.98, 3.698, 18.686], [3.58, 4.676, 9.509], [1.832, 3.809, 18.944], [4.812, 3.853, 12.43], [2.667, 5.974, 13.948], [8.136, 8.159, 14.391], [3.873, 9.118, 20.664], [8.663, 3.286, 12.818], [3.272, 3.844, 13.832], [8.842, 8.875, 18.912], [1.1, 6.902, 11.582], [0.49, 4.682, 12.697], [3.58, 6.278, 15.762], [1.66, 8.952, 11.961], [4.335, 5.916, 12.781], [9.754, 4.963, 15.988], [6.076, 7.284, 11.676], [2.186, 2.333, 15.736], [1.427, 4.947, 16.101], [9.974, 0.428, 16.366], [7.349, 7.564, 18.292]]}, "notes_on_the_results": {"known_limit": "Where our DFT code holds a lanthanide's 4f shell in the core, it uses pslibrary's PAW files with an added f projector. That projector was set by agreement with VASP, so a repeat in VASP isn't wholly independent. "}, "run_times": ["melt and quench of 2 cells with the learned potential PET-MAD, 64 runs (167 atoms): 2,096 to 4,806 s each on 4 vCPUs (AMD EPYC, Intel Xeon).", "r²SCAN relaxation in our DFT code, 128 runs (167 atoms): 538 to 2,374 s each on 16 vCPUs (AMD EPYC, Intel Xeon).", "HSE06 single point in our DFT code, 4 runs (167 atoms): 766 to 1,958 s each on 16 vCPUs (AMD EPYC, Intel Xeon)."]}